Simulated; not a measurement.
{"formula": "MgPd5As", "space_group": "P4/mmm", "property": "orbital make-up of the electronic states", "method": {"name": "r²SCAN, with Löwdin's projections of the states", "program": "our DFT code", "known_error": "In our tests on 61 crystals, our DFT code and VASP agreed within 0.05 eV on a centre and 1 point on a share nine times in ten, but another choice of orbitals often changes a share by 10 to 60% of itself, and typically moves a centre by 0.1 eV, or by 0.3 for an early metal's d and 0.7 for a metal's p."}, "notes": ["Our DFT code projects the states on free atoms' orbitals, made orthogonal by Löwdin's method, and our own script averages over energy, so counts and shares are approximate.", "A shell's centre is the mean energy of the middle 80% of its filled states, over all its element's atoms, and its marks are the means around their 10% and 90% points. Its count includes its share of the bonds, so a formally empty shell has one too.", "Energies are from the Fermi level, and states are counted down to −12 eV, or −17 for As 4s and As 4p. A shell may have gaps between its marks, so its centre is a mean and needn't be a level. Weight in a distant band can pull a mark far out, and the centre too.", "Densities of states are of both spins, and are converged to about 5%, except beside narrow peaks and in dips. Those at the Fermi level are averaged over about 0.1 eV, so beside a steep edge they take in its tail.", "The rest of the states lies in shells that aren't named, such as most elements' outer s, or in no orbital, as between the atoms. Most metals' empty p shells aren't projected on, so their neighbours' counts and shares take in part of that weight."], "values": {"filled_shells": {"Pd 4d": {"electrons_per_atom": 9.3, "centre_eV": -2.68, "lower_mark_eV": -4.6, "upper_mark_eV": -1.0}, "As 4s": {"electrons_per_atom": 1.6, "centre_eV": -12.09, "lower_mark_eV": -12.8, "upper_mark_eV": -4.9}, "As 4p": {"electrons_per_atom": 3.4, "centre_eV": -4.73, "lower_mark_eV": -6.2, "upper_mark_eV": -0.8}}, "states_at_the_fermi_level_per_eV_per_atom": 0.26, "mean_states_per_eV_per_atom_in_ranges_from_the_fermi_level": {"−1.5 to 0 eV": 1.03, "−0.3 to 0 eV": 0.43, "0 to 0.3 eV": 0.22, "0 to 1.5 eV": 0.24}, "shares_at_the_fermi_level_percent": {"Pd 4d": 42, "As 4p": 19, "As 4s": 3, "the rest": 36}, "states_at_the_fermi_level_per_eV_per_atom_of_its_element": {"Pd 4d": 0.16, "As 4s": 0.052, "As 4p": 0.35}}, "structure": {"cell": {"a": 3.972, "c": 6.982}, "sites": [["Mg", "1a", 0, 0, 0], ["Pd", "1c", 0.5, 0.5, 0], ["Pd", "4i", 0, 0.5, 0.285], ["As", "1d", 0.5, 0.5, 0.5]], "relaxed_in": "r²SCAN", "starting_structure": "a calculated one from the Alexandria database"}, "ground_state": {"method": "r²SCAN", "program": "our DFT code", "energy_above_hull_meV_per_atom": 0, "magnetic_order": "none"}, "notes_on_the_results": {"notes": ["Within 1.5 eV of the Fermi level the density of states, per eV and atom and averaged over about 0.1 eV, is highest (2.25) at the lower end of that range. Within 1.5 eV of the Fermi level it is lowest (0.18) at +0.45 eV."]}, "run_times": {"this_property": ["Our DFT code, r²SCAN single point with density of states (7 atoms, 405 k-points, 2,890-point k-mesh for the density of states): 34 s on 4 vCPUs (AMD EPYC)."]}}